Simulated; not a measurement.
{"formula": "TlBiVI6", "space_group": "P312", "property": "relaxed structure and formation energy", "method": {"name": "r²SCAN+U+rVV10 (U = 1 eV on V)", "program": "dft", "known_error": "On oxides and halides with a U in our tests, it missed measured formation enthalpies by 0.03 eV per atom and volumes by 2% on average. Its competing phases and elements may have used any of our builds. Put on one zero, their energies agreed within 0.13 meV per atom in nine of ten, but about one magnetic run in fifty ended in another state."}, "notes": ["A learned potential took the relaxation's first steps, and DFT finished it. No distortion of lower symmetry was looked for, except any that an order of spins or orbitals brings, so the crystal may be unstable against one.", "The values with spin–orbit coupling rest on a further run, with no atom moved and the spins started along c. All the others leave it out. In our tests on four compounds of Pb, formation energies lay 0.12 eV per atom below measured enthalpies on average without the coupling, and 0.03 below with it.", "The hull is built from a list of measured and predicted phases of these elements, in the same method. Most of those were relaxed by a learned potential and then loosely by DFT, which in a few left the potential's cell as it was.", "The energies of the metals with a U, and of O₂, F₂ and Cl₂, each have a shift that is fitted to measured formation enthalpies.", "Our list of phases has no other structure of this formula, so none was compared.", "Its gap is called direct or indirect in the zone of the magnetic cell, which is twice as large as the crystal's primitive cell and folds its bands.", "In our tests on five chlorides and bromides, the gap in r²SCAN with a U was up to 1.5 eV too narrow.", "With spin–orbit coupling a gap in r²SCAN+U+rVV10 is usually too narrow, so it needn't be nearer the real one than the gap without.", "r²SCAN+U+rVV10 can choose the wrong magnetic order, or give one to a crystal that really has none."], "caution": "Some of these results are doubtful; see the notes after them.", "values": {"formation_energy_eV_per_atom": -0.606, "energy_above_hull_meV_per_atom": 45, "band_gap_eV": 2.22, "gap_is_direct": false, "least_direct_gap_eV": 2.24, "density_g_per_cm3": 5.46, "volume_Å3_per_atom": 41.39, "magnetic_order": "antiferromagnetic", "kind_of_order_is_decided_in_this_method": true, "net_moment_μB_per_formula_unit": 0.0, "formation_energy_with_spin_orbit_eV_per_atom": -0.546, "band_gap_with_spin_orbit_eV": 1.35, "dimensions_of_bonding": 3, "is_polar": false, "nearest_neighbours_Å": {"V–I": 2.88, "Bi–I": 3.08, "Tl–I": 3.42}, "neighbours": {"Tl": "6 I at 3.42 Å [TlI₆ octahedron, angles 87 to 93°]", "Bi": "6 I at 3.08 Å [BiI₆ octahedron, angles 81 to 96°]", "V": "6 I at 2.88 Å [VI₆ octahedron, angles 88 to 96°]", "I": "1 V at 2.88 Å, 1 Bi at 3.08 Å and 1 Tl at 3.42 Å"}, "lowest_mixture_of_other_formulas": [{"formula": "Tl3BiI6", "space_group": "P2_1/c", "share_of_atoms": 0.37, "formation_energy_eV_per_atom": -0.651, "structure_is_from": "the Materials Project"}, {"formula": "VI2", "space_group": "P-3m1", "share_of_atoms": 0.333, "formation_energy_eV_per_atom": -0.774, "structure_is_from": "the Materials Project"}, {"formula": "BiI3", "space_group": "R-3", "share_of_atoms": 0.296, "formation_energy_eV_per_atom": -0.513, "structure_is_from": "the Materials Project"}], "energy_above_that_mixture_meV_per_atom": 45}, "structure": {"cell": {"a": 7.641, "c": 7.368}, "sites": [["Tl", "1a", 0, 0, 0], ["Bi", "1d", "1/3", "2/3", 0.5], ["V", "1f", "2/3", "1/3", 0.5], ["I", "6l", 0.3758, 0.0208, 0.2675]], "relaxed_in": "r²SCAN+U+rVV10 (U = 1 eV on V)", "before_relaxation": {"source": "a calculated one from the Alexandria database", "space_group": "P312", "cell": {"a": 7.738, "c": 7.623}, "sites": [["Tl", "1a", 0, 0, 0], ["Bi", "1d", "1/3", "2/3", 0.5], ["V", "1f", "2/3", "1/3", 0.5], ["I", "6l", 0.3813, 0.0261, 0.2784]]}}, "notes_on_the_results": {"notes": ["Through its 6 I, Tl shares corners with 6 Bi and 6 V. Through its 6 I, Bi shares edges with 3 V, and corners with 6 Tl. Through its 6 I, V shares edges with 3 Bi, and corners with 6 Tl.", "The formation energy is relative to hcp Tl, rhombohedral Bi, V's fitted energy and solid I₂.", "The spins lie 7.4 Å or more apart and hardly couple, so they would be paramagnetic at all but the lowest temperatures.", "Occupations of the d shells' natural orbitals, out of 1 for each spin, with U = 1 eV on V: V, majority 0.99 × 3, 0.19 × 2 and minority 0.13 × 2, 0.03 × 3.", "Its band edges weren't searched for again with spin–orbit coupling, so its gap with that may be too wide."]}, "run_times": {"relaxation_and_ground_state": ["The learned potential PET-OMat, first guess at the structure, which DFT may not use (9 atoms): 6 s on 4 vCPUs (AMD EPYC).", "r²SCAN+U+rVV10 single point, 6 runs (spin-polarised): from 18 s (9 atoms, 3×3×3 k-mesh, light settings) to 28 s (18 atoms, 18 k-points, light settings) on 4 vCPUs (Intel Xeon), summing to 2.2 min.", "r²SCAN+U+rVV10 single point, 2 runs (18 atoms, spin-polarised, light settings): 17 s (24 k-points) and 29 s (32 k-points) on 16 vCPUs.", "r²SCAN+U+rVV10 relaxation, 4 runs (spin-polarised): from 21 s (9 atoms, 3×3×3 k-mesh, 6 steps) to 34 s (18 atoms, 96 k-points, 2 steps) on 16 vCPUs, summing to 1.8 min.", "r²SCAN+U+rVV10 single point (9 atoms, 3×3×3 k-mesh, light settings): 42 s on 4 vCPUs (Intel Xeon).", "r²SCAN+U+rVV10 single point with band energies, 4 runs (18 atoms, spin-polarised): from 19 s (12 k-points, bands at 15 k-points) to 3.9 min (96 k-points, bands at 68 k-points) on 16 vCPUs, summing to 7.4 min.", "r²SCAN+U+rVV10+SOC single point with band energies (18 atoms, 12 k-points, bands at 15 k-points): 83 s on 16 vCPUs (AMD EPYC).", "Together these used 3.2 vCPU-hours."]}}